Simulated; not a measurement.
{"formula": "PbS", "space_group": "Fm-3m", "property": "relaxed structure and ground state", "method": {"name": "vdW-DF-cx", "program": "VASP 6.6.1", "in_general": "The crystal is relaxed with density functional theory in VASP, a plane-wave PAW code, using vdW-DF-cx, a nonlocal van der Waals functional, with spin. DFT starts from a learned potential's guess (PET-MAD or PET-OMat) where that lies near the starting structure, and from the starting structure too where the guess goes far. A few collinear magnetic orders are tried wherever a moment survives, and the relaxation keeps the starting symmetry unless such an order lowers it. All this is at 0 K, for perfectly ordered crystals, without zero-point energy, spin–orbit coupling or a Hubbard U. VASP gives the energies, forces and stresses, and our own optimiser moves the atoms and the cell, with the stress corrected for the finite cutoff.", "caveats": ["Spin–orbit coupling, which is left out, may narrow or close this gap. In our tests on 186 insulators with lead, pooled over methods from PBE and r²SCAN to hybrids and G₀W₀, it took 0.3 eV off the gap in the median, and up to 1.4."]}, "values": {"volume_Å3_per_atom": 25.88, "density_g_per_cm3": 7.67, "formation_energy_eV_per_atom": -0.581, "band_gap_eV": 0.3, "least_direct_gap_eV": 0.3, "magnetic_order": "none"}, "structure": {"cell": {"a": 5.916}, "sites": [["Pb", "4a", 0, 0, 0], ["S", "4b", 0.5, 0.5, 0.5]], "relaxed_in": "vdW-DF-cx", "starting_structure": "a measured one from the Crystallography Open Database", "before_relaxation": {"space_group": "Fm-3m", "cell": {"a": 5.93}, "sites": [["Pb", "4a", 0, 0, 0], ["S", "4b", 0.5, 0.5, 0.5]]}}, "measured": ["Measured at 250 K: a = 5.930 Å (Noda et al., Acta Crystallographica C, 1987; COD 9013402). The relaxed volume is 0.7% smaller."], "notes_on_the_results": {"notes": ["Relaxed PbS: space group Fm-3m, 2 atoms in the primitive cell, 25.88 Å³ per atom, 7.67 g/cm³", "Neighbours: Pb has 6 S at 2.96 Å [PbS₆ octahedron]. S has 6 Pb at 2.96 Å.", "Formation energy: −0.581 eV per atom, from fcc Pb (space group Fm-3m) and orthorhombic S₈ (space group Fddd).", "Magnetism: no moments survive from a start with parallel spins.", "Band gap (vdW-DF-cx): 0.30 eV, direct, at L. Spin–orbit coupling, which is left out, may narrow or close this gap. In our tests on 186 insulators with lead, pooled over methods from PBE and r²SCAN to hybrids and G₀W₀, it took 0.3 eV off the gap in the median, and up to 1.4."]}, "run_times": {"this_calculation": ["VASP, vdW-DF-cx single point, 2 runs (2 atoms): 13 s (7×7×7 k-mesh) and 16 s (5×5×5 k-mesh, spin-polarised, light settings) on 16 vCPUs (AMD EPYC).", "The learned potential PET-OMat, finite-difference Hessian to precondition DFT's relaxation (2 atoms): 10 s on 4 vCPUs (AMD EPYC).", "VASP, vdW-DF-cx relaxation (2 atoms, 5×5×5 k-mesh, 4 steps): 35 s on 16 vCPUs (AMD EPYC).", "VASP, vdW-DF-cx single point with band energies (2 atoms, 7×7×7 k-mesh, bands at 112 k-points): 27 s on 16 vCPUs (Intel Xeon).", "Together these used 25 vCPU-minutes."]}}